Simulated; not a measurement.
{"formula": "TaVW14", "space_group": "Cmmm", "property": "relaxed structure and formation energy", "method": {"name": "r²SCAN", "program": "dft", "known_error": "On alloys and other crystals with few anions or none in our tests, it missed measured formation enthalpies by 0.05 eV per atom and volumes by 1.5% on average. Its competing phases and elements may have used any of our builds. Put on one zero, their energies agreed within 0.13 meV per atom in nine of ten, but about one magnetic run in fifty ended in another state."}, "notes": ["A learned potential took the relaxation's first steps, and DFT finished it. No distortion of lower symmetry was looked for, except any that an order of spins or orbitals brings, so the crystal may be unstable against one.", "The values with spin–orbit coupling rest on a further run, with no atom moved. All the others leave it out.", "The hull is built from a list of measured and predicted phases of these elements, in the same method. Most of those were relaxed by a learned potential and then loosely by DFT, which in a few left the potential's cell as it was.", "In our tests the cohesive energies of 22 transition metals missed by 0.4 eV per atom on average, and a compound carries its elements' errors in proportion.", "The states at the Fermi level are averaged over about 0.1 eV.", "A label such as W1 counts that element's sites, in the structure's order.", "The formation energy is relative to bcc Ta, bcc V and bcc W.", "Our list of phases has no other structure of this formula, so none was compared."], "structure": {"cell": {"a": 6.327, "b": 8.956, "c": 8.951}, "sites": [["Ta", "2a", 0, 0, 0], ["V", "2b", 0.5, 0, 0], ["W", "2c", 0.5, 0, 0.5], ["W", "2d", 0, 0, 0.5], ["W", "4e", 0.25, 0.25, 0], ["W", "4f", 0.25, 0.25, 0.5], ["W", "8n", 0, 0.2503, 0.2494], ["W", "8o", 0.2525, 0, 0.2507]], "relaxed_in": "r²SCAN", "before_relaxation": {"source": "a calculated one from the Alexandria database", "space_group": "Cmmm", "cell": {"a": 6.376, "b": 8.99, "c": 9.01}, "sites": [["Ta", "2a", 0, 0, 0], ["V", "2b", 0.5, 0, 0], ["W", "2c", 0.5, 0, 0.5], ["W", "2d", 0, 0, 0.5], ["W", "4e", 0.25, 0.25, 0], ["W", "4f", 0.25, 0.25, 0.5], ["W", "8n", 0, 0.2503, 0.2492], ["W", "8o", 0.2525, 0, 0.2505]]}}, "values": {"formation_energy_eV_per_atom": -0.047, "energy_above_hull_meV_per_atom": 9, "cohesive_energy_eV_per_atom": 7.81, "band_gap_eV": 0.0, "states_at_fermi_level_per_eV_per_atom": 0.36, "unenhanced_sommerfeld_coefficient_mJ_per_K2_per_mol_of_atoms": 0.84, "density_g_per_cm3": 18.37, "volume_Å3_per_atom": 15.85, "magnetic_order": "none", "formation_energy_with_spin_orbit_eV_per_atom": -0.046, "band_gap_with_spin_orbit_eV": 0.0, "states_at_fermi_level_with_spin_orbit_per_eV_per_atom": 0.33, "dimensions_of_bonding": 3, "is_polar": false, "nearest_neighbours_Å": {"W–W": 2.73, "Ta–W": 2.74, "V–W": 2.74}, "neighbours": {"Ta": "12 W (4 at 2.74, 4 at 2.75 and 4 at 3.16 Å) and 2 V at 3.16 Å", "V": "12 W (8 at 2.74 and 4 at 3.16 Å) and 2 Ta at 3.16 Å", "W1, W2 and W4": "14 W (8 at 2.73 to 2.74 and 6 at 3.16 to 3.17 Å)", "W3": "10 W (4 at 2.74, 2 at 3.16 and 4 at 3.17 Å), 2 Ta at 2.74 Å and 2 V at 2.74 Å", "W5": "12 W (8 at 2.73 to 2.75 and 4 at 3.16 to 3.17 Å), 1 V at 3.16 Å and 1 Ta at 3.16 Å", "W6": "12 W (6 at 2.73 to 2.75 and 6 at 3.13 to 3.19 Å), 1 V at 2.74 Å and 1 Ta at 2.75 Å"}, "lowest_mixture_of_other_formulas": [{"formula": "VW7", "space_group": "P4/mmm", "share_of_atoms": 0.5, "formation_energy_eV_per_atom": -0.056, "structure_is_from": "OQMD"}, {"formula": "TaW5", "space_group": "Cmmm", "share_of_atoms": 0.375, "formation_energy_eV_per_atom": -0.076, "structure_is_from": "Alexandria"}, {"formula": "W", "share_of_atoms": 0.125}], "energy_above_that_mixture_meV_per_atom": 9}, "notes_on_the_results": {"notes": ["The relaxed crystal is itself among the listed phases, one from Alexandria.", "No lower state came from starting with parallel or opposed spins."]}, "run_times": {"relaxation_and_ground_state": ["The learned potential PET-OMat, first guess at the structure, which DFT may not use (16 atoms): 7 s on 4 vCPUs (Intel Xeon).", "r²SCAN single point, 3 runs (16 atoms): from 15 s (128 k-points, light settings) to 23 s (48 k-points, spin-polarised) on 4 vCPUs (AMD EPYC), summing to 55 s.", "r²SCAN single point, 8 runs: from 9 s (16 atoms, 144 k-points, spin-polarised, light settings) to 35 s (32 atoms, 64 k-points, spin-polarised, light settings) on 16 vCPUs (AMD EPYC), summing to 2.9 min.", "r²SCAN relaxation, 2 runs (16 atoms, 4 steps): 13 s (144 k-points) and 34 s (864 k-points) on 16 vCPUs (AMD EPYC).", "r²SCAN single point with band energies (16 atoms, 245 k-points, bands at 154 k-points): 24 s on 16 vCPUs (AMD EPYC).", "r²SCAN single point with density of states (16 atoms, 108 k-points, 864-point k-mesh for the density of states): 16 s on 16 vCPUs (AMD EPYC).", "r²SCAN+SOC single point with density of states (16 atoms, 108 k-points, 864-point k-mesh for the density of states): 63 s on 16 vCPUs (AMD EPYC).", "Together these used 91 vCPU-minutes."]}}